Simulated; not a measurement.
{"formula": "C6H8CdN10O4", "space_group": "C2/c", "property": "refractive index and optical absorption", "method": {"name": "r²SCAN+rVV10 by independent particles, moved to HSE06's gap, without excitons, local fields, phonons or spin–orbit coupling", "program": "dft", "known_error": "In our tests on 54 crystals with direct gaps over 1.2 eV, it missed the refractive index measured below the gap by 3% on average, while Abbe numbers were about a quarter too high, and absorption near the edge was often only half the measured."}, "notes": ["Local fields would lower the index and the absorption most for light polarised perpendicular to its layers. In our tests on four layered semiconductors, that index less the one within the layers was 0.2 to 0.6 too high, so a large birefringence may be half the real one, and a small one many times too small or of the wrong sign.", "Coordinates of k are in the reciprocal axes of the conventional cell.", "The remaining notes are on the crystal's structure and ground state.", "The gap in r²SCAN+rVV10 is typically 20 to 30% too narrow, by our tests."], "values": {"refractive_index_at_long_wavelengths": 1.68, "electronic_permittivity": 2.81, "refractive_index_at_589_nm": 1.7, "refractive_index_at_589_nm_by_polarisation": {"at 6° from c": 1.6, "along b": 1.69, "nearly perpendicular to the bc plane": 1.8}, "birefringence_at_long_wavelengths": 0.185, "birefringence_at_589_nm": 0.195, "abbe_number": 43, "onset_of_direct_absorption_at_1_per_μm_eV": 5.75, "onset_above_band_gap_eV": 0.02, "onset_of_direct_absorption_at_10_per_μm_eV": 5.78, "direct_absorption_at_589_nm_per_μm": 0, "efficiency_of_an_ideal_solar_cell_0.5_μm_thick_by_direct_absorption_percent": 0.0}, "structure": {"cell": {"a": 13.602, "b": 10.466, "c": 8.643, "beta": 106.54}, "sites": [["Cd", "4e", 0, 0.2, 0.25], ["C", "8f", 0.0915, 0.3569, 0.0759], ["C", "8f", 0.1335, 0.4167, 0.9479], ["C", "8f", 0.2283, 0.0688, 0.4085], ["O", "8f", 0.0006, 0.3145, 0.0257], ["O", "8f", 0.1446, 0.3499, 0.2196], ["N", "8f", 0.1002, 0.0487, 0.9246], ["N", "8f", 0.1257, 0.0639, 0.3678], ["N", "8f", 0.1804, 0.1112, 0.9969], ["N", "8f", 0.2137, 0.34, 0.6267], ["N", "8f", 0.2373, 0.4608, 0.0093], ["H", "8f", 0.085, 0.4963, 0.89], ["H", "8f", 0.1314, 0.3448, 0.856], ["H", "8f", 0.1367, 0.3381, 0.5746], ["H", "8f", 0.2501, 0.2612, 0.6845]], "relaxed_in": "r²SCAN+rVV10", "starting_structure": "a measured one from the Crystallography Open Database"}, "ground_state": {"method": "r²SCAN+rVV10", "program": "dft", "energy_above_hull_meV_per_atom": 219, "magnetic_order": "none"}, "notes_on_the_results": {"notes": ["Every transition is moved up by 1.13 eV, which makes the least direct gap 5.75 eV, as in HSE06. The band gap in HSE06 is 5.72 eV, and without phonons nothing is absorbed between the two.", "The transition across r²SCAN+rVV10's least direct gap, at a point near k = (0.28, 0.54, −0.15), is weak: its Kane energy 2|p|²/m is 0.05 eV, as a mean over polarisations. The first transition at that point whose mean Kane energy is 1 eV or more lies 1.40 eV higher. But absorption is strong just above that gap, so the transition across the least direct gap doesn't describe the edge.", "The polarisations' onsets lie close together: their spread, from where one reaches 1 per μm to where all do, is 0.03 eV.", "Up to 13 eV, the mean ε₂, smoothed by 0.1 eV, has 6 peaks, of which the lowest in energy and the most prominent are 2.5 at 5.9 eV, 4.1 at 7.3 eV, 3.8 at 8.1 eV and 1.7 at 10.5 eV.", "The onsets share the error of HSE06's gap. In our tests on crystals other than halides to which it gave 4 to 6 eV, HSE06 missed 14 measured band gaps by 0.4 eV on average, nearly always too narrow, and 28 edges of absorption by as much, either way."]}, "run_times": {"this_property": ["HSE06 single point with band energies (58 atoms, 9 k-points, bands at 7 k-points): 24 s on 16 vCPUs (AMD EPYC).", "r²SCAN+rVV10 single point with independent-particle optics (58 atoms, 30 k-points, 268 bands, k·p interpolation between the k-points): 42 s on 16 vCPUs (AMD EPYC).", "r²SCAN+rVV10 single point with independent-particle optics (58 atoms, 30 k-points, 1 k-point for the optics, 95 empty bands): 30 s on 16 vCPUs (AMD EPYC).", "Together these used 26 vCPU-minutes."]}}